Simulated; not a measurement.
{"property": "adsorption energy", "adsorbate": "O3", "adsorbate_name": "ozone", "adsorbate_formula": "O3", "surface": "α-quartz SiO₂(0001) with 9.7 geminal silanols per nm²", "series": ["Adsorption of oxidants on α-quartz SiO₂(0001) with 9.7 geminal silanols per nm², changing the oxidant", "Adsorption of O3 on hydroxylated SiO₂, changing its form and face", "Adsorption of O3 on α-quartz SiO₂(0001), changing how the surface is ended"], "definition": "The energy of the slab with one adsorbate, less those of the relaxed clean slab and the free adsorbate, so that a negative one means binding. It has no zero-point, thermal or spin–orbit term.", "method": "Plane-wave PAW DFT, with a dipole correction and Gaussian smearing of 0.01 eV, extrapolated to none. r²SCAN+rVV10 relaxed the slabs at a cutoff of 570 eV with the Γ point. rev-vdW-DF2, RPBE-D3, HSE06-D3 and ωB97M-V are self-consistent single points on those structures, at 510 eV (570 for ωB97M-V). D3 is the dftd3 library's, with zero damping for RPBE and Becke–Johnson damping for HSE06. The free adsorbate is in a box, at Γ. The DFT code's cutoffs are the middle of a smooth edge, and its single points have its search for lower electronic states. The slab's runs have no spin, and that with the adsorbate was tested for a magnetic state.", "slab": "The slab was cut from the bulk crystal, with five planes of Si. Its lowest layers are held at the bulk's places, and their cut bonds are capped with OH. Its top was annealed with the learned potential PET-MAD-S 1.6, and r²SCAN+rVV10 then chose among several forms. Its cell has 35 Si, 84 O and 28 H, and one adsorbate on one side, which is 0.70 per nm².", "search": "The learned potential PET-MAD with D3 proposed poses from 80 starts and 24 further moves. DFT took a few steps in 10 trials, and went on to relax 4. The search was for the whole molecule, and didn't look for its reactions, whose products may lie much lower. Starts were put in contact, so a barrier may lie between the gas and a structure here.", "known_errors": "Against 14 measured energies of small molecules on hydroxylated silica, r²SCAN+rVV10 failed our check. It missed them by 0.51 eV on average (95% of their mean), mostly binding too strongly, and changes between like cases by 0.30 eV (326%). The other methods' errors in the energies were 83% in rev-vdW-DF2, 78% in RPBE-D3, 101% in HSE06-D3 and 93% in ωB97M-V. All but one of those cases set a powder against the best site of a small patch of glass, which has deep hollows and strained Si. They leave out additions across a Si–O bond, by a rule made after the first results. On quartz, the one crystal, r²SCAN+rVV10's error was 5%. In 76 adsorptions of molecules on silicon and, less often, its oxide and nitride, mostly weak ones, the mean differences from our values corrected to CCSD(T) were 8% (0.05 eV) for r²SCAN+rVV10, 10% for rev-vdW-DF2, 12% for ωB97M-V, 15% for RPBE-D3 and 17% for HSE06-D3. In 70 random cases, two searches that were at least as thorough as this one differed by over 0.05 eV in five (by up to 1.2 eV, or about 50%), and in a sixth only one of them found a minimum with the molecule whole. So a lower structure is missed in a few per cent or more. In 25 cases, 1.3 to 2 times the area moved the energy by 0.02 eV on average (1%), and 0.19 at most. In 27 cases on nine crystalline faces, a slab half as thick again moved it by 0.01 eV on average (1%) and 0.08 at most, but on rutile TiO₂(110) the thickness moved it by up to 0.3 eV (12%).", "adsorption_energy_eV": {"r²SCAN+rVV10": -0.27, "rev-vdW-DF2": -0.17, "RPBE-D3": -0.1, "HSE06-D3": -0.13, "ωB97M-V": -0.2}, "agreement": "The 5 functionals agree on the sign. They span 0.17 eV, or 63% of r²SCAN+rVV10's value.", "in_r²SCAN+rVV10": {"geometry": {"about": "A bond here is a distance within 0.4 Å of the sum of two covalent radii, or 0.3 Å with H.", "binding": "No atom of it is within bonding distance of the surface. It accepts 1 hydrogen bond.", "hydrogen_bonds_ang": [{"surface O–H···O": 2.16}], "height_of_its_lowest_O_over_the_outermost_O_ang": 1.37, "its_most_changed_bonds_free_and_adsorbed_ang": {"O–O": [[1.257, 1.26], [1.257, 1.257]]}, "largest_move_in_the_slab_but_for_H_ang": {"O": 0.21}, "shortest_distance_to_its_periodic_images_ang": 11.0}, "parts_of_the_energy_eV": {"straining_the_slab": 0.09, "straining_the_adsorbate": 0.0, "joining_the_two_in_those_shapes": -0.36}, "rVV10's_term_within_the_whole_eV": -0.14, "bader_charges_e": {"net_on_the_adsorbate's_atoms": -0.02, "at_its_closest_bonds_before_and_after": {"surface H (which had bonds to 1 O)": [0.64, 0.64], "adsorbate O (which had bonds to 1 O)": [-0.12, -0.12]}}, "dipole_of_the_free_adsorbate_debye": 0.65, "shift_of_the_vacuum_level_on_adsorption_eV": -0.22, "vibrations": {"about": "Harmonic and unscaled. The slab is fixed. Modes against the surface are rough, and those under 100 cm⁻¹ aren't listed.", "free_per_cm": [1244, 1152, 749], "adsorbed_per_cm": [1234, 1144, 760, 201, 100], "change_of_zero_point_energy_on_adsorption_eV": 0.03}, "other_relaxed_structures": [{"binding": "No atom of it is within bonding distance of the surface, and it has no ordinary hydrogen bond.", "energy_from_the_same_zero_eV": -0.26}], "structure": {"about": "In Å, from the slab's nearest atom, with z along the outward normal.", "cell_ang": [[12.878, 0.0, 0.0], [-6.439, 11.153, 0.0], [0.0, 0.0, 26.0]], "adsorbate": ["O -0.39 -2.34 0.78", "O -1.12 -1.83 1.67", "O -1.16 -0.57 1.73"], "nearest_atoms_of_the_slab": ["H 0.00 0.00 0.00", "H 1.92 -2.79 -0.59", "O -2.44 -0.36 -0.78", "O -0.90 -2.94 -1.96", "H 0.61 -4.71 -0.47", "H -2.88 -1.23 -0.67", "O 0.82 0.32 -0.39", "O -3.09 -3.00 -0.47", "O 2.34 -1.92 -0.76", "O 1.56 -4.52 -0.47", "Si -2.14 -3.86 -1.48", "O -1.39 -5.11 -0.78", "Si 1.61 -0.65 -1.45", "O 0.62 -0.99 -2.69", "H -4.04 -3.21 -0.50"]}}, "orbital_levels_from_the_vacuum_eV": {"about": "A thin slab's edges differ from a thick crystal's, and may be those of either face. An empty level within 1.2 eV of the vacuum is left out.", "r²SCAN+rVV10": {"clean_slab_over_the_whole_zone": {"highest_filled": -8.37, "lowest_empty": -1.91}, "free_adsorbate": {"highest_filled": -8.2, "lowest_empty": -6.0}, "with_the_adsorbate_on_the_mesh": {"highest_filled": -8.13, "lowest_empty": -6.33, "shares_of_those_on_the_adsorbate": [0.01, 0.97]}}, "HSE06": {"clean_slab_over_the_whole_zone": {"highest_filled": -9.29, "lowest_empty": -1.64}, "free_adsorbate": {"highest_filled": -9.38, "lowest_empty": -5.45}, "with_the_adsorbate_on_the_mesh": {"highest_filled": -9.02, "lowest_empty": -5.78, "shares_of_those_on_the_adsorbate": [0.01, 0.97]}}}, "runs_below": "They are those on the slab with its adsorbate, and any that ran out of memory. The references' had like inputs, and are left out with their warnings. The first steps were stopped after six on purpose, which the DFT code can call a failure.", "run_times": ["search for poses with the learned potential PET-MAD-S 1.6.0 and D3 (150 atoms): 1,541 s on 16 vCPUs (AMD EPYC).", "r²SCAN+rVV10 first steps from several poses in the DFT code, 3 runs (150 atoms): 192 to 335 s each on 8 vCPUs (AMD EPYC).", "r²SCAN+rVV10 relaxation, 4 runs (150 atoms): 30 to 220 s each on 8 vCPUs (AMD EPYC).", "r²SCAN+rVV10 forces at displaced structures, for vibrations, in the DFT code (150 atoms): 607 s on 8 vCPUs (AMD EPYC).", "r²SCAN+rVV10 single point, 2 runs (150 atoms): 402 to 435 s each on 8 vCPUs (AMD EPYC).", "rev-vdW-DF2 and RPBE single points (150 atoms): 43 s on 8 vCPUs (AMD EPYC).", "HSE06 single point (150 atoms): 13 s on one H200.", "ωB97M-V single point (150 atoms): 22 s on one H100."]}